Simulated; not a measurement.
{"formula": "ZrPd9In2", "space_group": "P4/mmm", "property": "Bader charges", "method": {"name": "r²SCAN, with Bader's analysis of the density", "program": "our DFT code", "known_error": "In our tests on over 100 crystals, our DFT code's and VASP's mean charges of an element differed by 0.01 e in the median, and by about 0.3 e at most, in perchlorates, where our DFT code's match a calculation with all the electrons."}, "notes": ["Sites are numbered by element in the order of the structure's list, and are given only where an element's atoms differ by 0.05 e or more.", "A Bader charge is not an oxidation state: in a salt it's usually smaller, and in an alloy it also counts how the atoms share the space.", "Our own script averages the atoms' charges, and gives any maximum of the density on a bond between two like atoms of a non-metal or metalloid to those atoms.", "Electrons between the atoms, as in an electride, count as an atom's unless the density has a maximum there."], "structure": {"cell": {"a": 4.003, "c": 11.985}, "sites": [["Zr", "1a", 0, 0, 0], ["Pd", "1c", 0.5, 0.5, 0], ["Pd", "2e", 0, 0.5, 0.5], ["Pd", "2h", 0.5, 0.5, 0.331], ["Pd", "4i", 0, 0.5, 0.164], ["In", "2g", 0, 0, 0.336]], "relaxed_in": "r²SCAN", "starting_structure": "a calculated one from the Alexandria database"}, "values": {"mean_charges_e": {"Zr": 1.83, "Pd": -0.39, "In": 0.83}, "charges_of_unlike_sites_e": {"Pd1": -0.53, "Pd2": -0.3, "Pd3": -0.3, "Pd4": -0.44}, "mean_basin_volumes_Å3": {"Zr": 12.3, "Pd": 16.7, "In": 14.8}}, "ground_state": {"method": "r²SCAN", "program": "our DFT code", "energy_above_hull_meV_per_atom": 11, "magnetic_order": "none"}, "run_times": {"this_property": ["Our DFT code, r²SCAN single point with Bader charges (12 atoms, 432 k-points): 56 s on 4 vCPUs (Intel Xeon)."]}}